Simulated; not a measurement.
{"formula": "Sr3Ga2O6", "space_group": "I4/mmm", "property": "Raman spectrum", "method": {"name": "harmonic modes at Γ, from force constants, Born charges and Raman tensors by perturbation theory in r²SCAN, with Placzek's formula for a powder's areas at 532 nm and 300 K, off resonance", "program": "The DFT code, with our own scripts for the modes, their symmetries and their areas", "known_error": "In our tests on 40 insulators, half of 110 measured Raman lines were met within 1.4%, and nine in ten within 7%; the line of largest area was the one that is measured strongest in 8 of 10 crystals (whose spectra we took from memory), and no efficiency was set against a measured one."}, "notes": ["Strongest means of largest area. Widths aren't calculated, and a narrow line may stand taller.", "Only a few kinds of bond are examined in naming a mode's motion, so it may also stretch others.", "The remaining notes are on the crystal's structure and ground state.", "The gap in r²SCAN is typically 20 to 30% too narrow, by our tests."], "caution": "Some of these results are doubtful; see the notes after them.", "structure": {"cell": {"a": 3.851, "c": 20.169}, "sites": [["Sr", "2a", 0, 0, 0], ["Sr", "4e", 0, 0, 0.1816], ["Ga", "4e", 0, 0, 0.3962], ["O", "4e", 0, 0, 0.3037], ["O", "8g", 0, 0.5, 0.0845]], "relaxed_in": "r²SCAN", "starting_structure": "a calculated one from the Open Quantum Materials Database"}, "values": {"lines_allowed_by_symmetry": 10, "strongest_line_cm-1": 651, "strongest_line_percent_of_area": 52, "strongest_line_efficiency_1e-9_per_cm_per_sr": 91, "total_efficiency_1e-9_per_cm_per_sr": 180, "lines": [{"frequency_cm-1": 86, "symmetry": "Eg", "area_percent_of_strongest": 7, "kinetic_energy_and_motion": "Sr 59%, Ga 31%"}, {"frequency_cm-1": 157, "symmetry": "Eg", "area_percent_of_strongest": 2, "kinetic_energy_and_motion": "Sr 40%, Ga 35%, O 25%"}, {"frequency_cm-1": 170, "symmetry": "A1g", "area_percent_of_strongest": 19, "kinetic_energy_and_motion": "Ga 57%, Sr 24%, O 19%"}, {"frequency_cm-1": 191, "symmetry": "A1g", "area_percent_of_strongest": 18, "kinetic_energy_and_motion": "Sr 75%, Ga 23%"}, {"frequency_cm-1": 250, "symmetry": "Eg", "area_percent_of_strongest": "<1", "kinetic_energy_and_motion": "O 81%, Ga 17%"}, {"frequency_cm-1": 268, "symmetry": "B1g", "area_percent_of_strongest": 11, "kinetic_energy_and_motion": "O 100%"}, {"frequency_cm-1": 309, "symmetry": "Eg", "area_percent_of_strongest": 2, "kinetic_energy_and_motion": "O 87%"}, {"frequency_cm-1": 460, "symmetry": "A1g", "area_percent_of_strongest": 26, "kinetic_energy_and_motion": "O 91%"}, {"frequency_cm-1": 549, "symmetry": "Eg", "area_percent_of_strongest": 7, "kinetic_energy_and_motion": "O 96%; stretches Ga–O"}, {"frequency_cm-1": 651, "symmetry": "A1g", "area_percent_of_strongest": 100, "kinetic_energy_and_motion": "O 88%; stretches Ga–O"}], "optical_modes_by_where_symmetry_allows_them": {"Raman": "4A1g + B1g + 5Eg", "infrared": "4A2u + 5Eu", "neither Raman nor infrared": "B2u"}, "mean_electronic_permittivity": 3.79}, "ground_state": {"method": "r²SCAN", "program": "dft", "energy_above_hull_meV_per_atom": 16, "magnetic_order": "none"}, "notes_on_the_results": {"notes": ["In the vibration at 651 cm⁻¹, with the largest move of an atom taken as 0.1 Å, the first-order changes of length include 0.00 to +0.12 Å for Ga–O (1.87 to 1.96 Å long, and changing most at 1.87) and −0.10 to +0.01 Å for Sr–O (2.46 to 2.75 Å long, and changing most at 2.46).", "For the three strongest lines, the sites with at least 15% of the kinetic energy are: O1 (87%) in the A1g line at 651 cm⁻¹; O2 (87%) in the A1g line at 460 cm⁻¹; Ga (57%) and Sr2 (24%) in the A1g line at 170 cm⁻¹. An element's sites are numbered in the structure's order.", "With a least direct gap of only 2.54 eV in r²SCAN, the Raman strengths are rough, and in our test a gap of 1.2 eV gave ZnO the wrong strongest line. They grow fast as a gap narrows, so any error in the gap shows in them, and a laser of 2.33 eV that is near the real gap, or above it, gives other strengths, by resonance.", "A separate calculation of its harmonic spectrum, by frozen waves, found no imaginary mode at its own wavevectors."]}, "run_times": {"this_property": ["r²SCAN DFPT Γ-point phonons, permittivity and Born charges with their ground state (11 atoms, 100 k-points, further k-points of its own for the field's response): 22 s on 16 vCPUs (AMD EPYC).", "r²SCAN DFPT Raman tensors and χ⁽²⁾ with their ground state (11 atoms, 72 k-points, 243-point k-mesh for the density and further k-points of its own for the field's response): 69 s on 16 vCPUs (AMD EPYC).", "Together these used 24 vCPU-minutes."]}}